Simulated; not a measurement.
{"formula": "TlCuPuS3", "space_group": "Cmcm", "property": "effective masses", "method": {"name": "r²SCAN without spin–orbit coupling or phonons, as the bare bands' conductivity masses, averaged over each edge's carriers at 300 K", "program": "The DFT code and BoltzTraP2 26.3.1", "known_error": "We have no test on magnets or on bands as narrow as its electrons', whose masses depend strongly on the functional, and whose real carriers often hop as small polarons."}, "notes": ["A carrier's mass is the harmonic mean over directions.", "The distance to the next band is the least at one k-point, among the states within 0.1 eV of the edge.", "A density-of-states mass is that of one band with both spins which would hold as many carriers.", "The moments are held in their order, which a real crystal may have lost at 300 K. Another order, even of nearly the same energy, can halve or double a heavy mass.", "Values are capped at 50 mₑ. A heavier mass is only rough, and the interpolation's noise can make it far too light.", "In reality an actinide's 5f bands are much changed by spin–orbit coupling and by correlation, which are left out, so the figures for any edge that is made of them are only a rough guide.", "Coordinates of k are in the reciprocal axes of the conventional cell.", "The remaining notes are on the crystal's structure and ground state.", "A partly filled 5f shell has several states in r²SCAN, and a calculation can end in one that is up to 0.1 eV per atom above the lowest, with another gap and another ranking of the magnetic orders.", "r²SCAN puts the filled 5f levels of plutonium too high and the empty ones too low, so the real gap may be much wider than r²SCAN's.", "r²SCAN can choose the wrong magnetic order, or give one to a crystal that really has none."], "caution": "Some of these results are doubtful; see the notes after them.", "structure": {"cell": {"a": 3.986, "b": 13.914, "c": 10.329}, "sites": [["Tl", "4c", 0, 0.2558, 0.25], ["Cu", "4c", 0, 0.5366, 0.25], ["Pu", "4a", 0, 0, 0], ["S", "4c", 0, 0.9416, 0.25], ["S", "8f", 0, 0.3774, 0.5615]], "relaxed_in": "r²SCAN", "starting_structure": "a calculated one from the Open Quantum Materials Database"}, "values": {"electron_mass_mₑ": 6.4, "electron_masses_by_direction_mₑ": {"along a": 4.0, "along c": 5.4, "along b": 31}, "electron_density_of_states_mass_mₑ": 5.8, "effective_density_of_conduction_states_at_300_K_per_cm3": 3.5e+20, "conduction_bottom_at": "near k = (0.44, 1, 0)", "distance_to_the_next_conduction_band_of_its_spin_eV": 0.0, "distance_to_the_conduction_bottom_of_the_other_spin_eV": 1.25, "hole_mass_mₑ": 2.9, "hole_masses_by_direction_mₑ": {"along c": 1.2, "along a": 5.6, "along b": "over 50"}, "hole_density_of_states_mass_mₑ": 3.5, "effective_density_of_valence_states_at_300_K_per_cm3": 1.7e+20, "valence_top_at": "Γ", "distance_to_the_next_valence_band_of_its_spin_eV": 0.06, "distance_to_the_valence_top_of_the_other_spin_eV": 0.24}, "ground_state": {"method": "r²SCAN", "program": "dft", "energy_above_hull_meV_per_atom": 0, "magnetic_order": "ferromagnetic", "kind_of_order_is_decided_in_this_method": false}, "notes_on_the_results": {"notes": ["Holes, whose edge lies at Γ: 1.21 mₑ along c, 5.59 along a and 59 along b, with a harmonic mean of 2.93. Their density-of-states mass, that of one band with both spins which would hold as many carriers as all their valleys do, is 3.55 mₑ. At the edge's own wavevector, the next band of its spin lies 0.13 eV lower. Among the states within 0.1 eV of the edge, that vertical distance falls to about 0.06 eV. The other spin's edge lies about 0.24 eV lower.", "HSE06 puts the conduction bottom near k = (0.33, 1, 0), so the electrons' masses may differ from these.", "The gap of these bands, 0.28 eV, is well under HSE06's, 0.98, so their edges may be other states than the real ones, or have other shapes.", "The remaining notes are on the crystal's structure and ground state.", "The ground state's moments on plutonium are the spins alone, without the orbital moments that spin–orbit coupling brings. The real moments on plutonium, and their order, may be quite different, or they may vanish.", "The magnetic order is undecided, since the lowest states are too close to rank with confidence."]}, "run_times": {"this_property": ["r²SCAN single point with band energies, 7 runs (12 atoms, 144 k-points, spin-polarised): from 33 s (bands at 1 k-point) to 70 s (bands at 260 k-points) on 16 vCPUs, summing to 6.1 min.", "BoltzTraP2, band interpolation and Boltzmann transport (12 atoms, 15 bands, 675 irreducible k-points): 23 s on 4 vCPUs (AMD EPYC).", "Together these used 99 vCPU-minutes."]}}